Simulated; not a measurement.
{"fragment": "CNH2", "formula": "CH2N", "face": "NiSi₂(111)", "about": "Part of a network of reactions for the thermal atomic layer deposition of NiSi2 on itself. The slab was cut from the crystal at rev-vdW-DF2's lattice (a = 5.437 Å), and is 10.9 Å thick, with its lowest 50% of atoms held and Si outermost. In rev-vdW-DF2 it had the lowest surface energy of 18 endings of 9 low-index faces that aren't polar, each in its smallest cell, at chemical potentials midway between those of the film's equilibria with its two neighbouring solids. In rev-vdW-DF2's tests of this slab with Cl, CO and an adatom, a finer k-mesh than the energies' moved an energy of adsorption by up to 0.02 eV (2.5%), a wider cell (where the site was the same) by 0.009 eV (1.1%), and more held layers by 0.01 eV (1.2%), where the percentages are of those energies' mean size.", "method": "Plane-wave PAW DFT. rev-vdW-DF2 made the structures and vibrations, from starts that learned potentials proposed, and r²SCAN+rVV10, optB88-vdW and RPBE are single points on those structures. optB88-vdW is close kin to rev-vdW-DF2, so their agreement shows little, and RPBE has no dispersion, so it binds large fragments too weakly. A star marks what is adsorbed. Each fragment is alone in its cell on a clean face, where a film that grows is crowded and rough. Energies are electronic, with no zero-point energy unless they say so. The slab is Ni36Si72, with its lowest 54 atoms held, in a cell of 1.15 nm² by 27.5 Å, with a dipole correction. Its k-mesh is 2×2 shifted for structures and 3×3 shifted for energies, which are extrapolated from a Gaussian smearing of 0.2 eV. Each energy had a search for lower electronic states. rev-vdW-DF2's also tested for a magnet, and the other methods have spin only where it found one. Free molecules and solids were relaxed in rev-vdW-DF2 too, in cells and meshes of their own, and each method has one cutoff for them and the slab. Atoms count as bonded within 1.22 times the sum of their covalent radii plus 0.1 Å, and hollows of different stacking aren't told apart. Wavenumbers are with the slab held still, so by the reduced mass the stretch of a bond to one of its atoms is too low, by up to about half where that atom is much the lighter.", "search": "The learned potential PET-MAD relaxed 40 starts, which were made by docking it at random sites. It then tried 16 changes to the lowest. Another learned potential relaxed 96 more starts. DFT relaxed 4 of the proposed structures.", "known_errors": ["Against 9 binding energies of H, O and small molecules on Ru, Rh and Ir, derived from measurements, the mean absolute error was 0.33 eV (29% of the mean size) in rev-vdW-DF2, 0.49 (43%) in r²SCAN+rVV10, 0.33 (29%) in optB88-vdW and 0.29 (25%) in RPBE. In rev-vdW-DF2, all of them were too strong. RPBE's error is mostly that of NH₃ and two alkanes, which it binds too weakly or not at all. In rev-vdW-DF2, 7 differences between them of over 0.2 eV (0.61 on average) were 25% off, and 100% had the right sign. So rev-vdW-DF2 missed our pass mark (0.2 eV and 25%, with differences under 50% off and 85% right in sign). Trends between faces are barely tested. No measured case had a halogen, a precursor or a large ligand, or was on Mo or a compound.", "A random 75 early fragments were searched again, about three times as hard and from another seed. In rev-vdW-DF2 that found a state over 0.1 eV lower (3% of a mean formation energy) in 6 of them, by at most 0.8 eV. The larger ones among them had had about 50 to 65 starts on PET-MAD, where later ones have 112."], "formation_energy_eV": {"reaction": "CH4(g) + NH3(g) → CNH2* + 2.5 H2(g)", "rev-vdW-DF2": 2.49, "r²SCAN+rVV10": 2.84, "optB88-vdW": 2.41, "RPBE": 3.03, "range": "0.62 eV, 23% of their mean size (0.43 eV without RPBE)", "signs": "agree"}, "in_rev-vdW-DF2": {"bonded": "C to 1 Ni and 2 Si", "bonds_to_the_slab_Å": {"C1–Si(s)": [1.95, 1.95], "C1–Ni(s)": [2.33]}, "own_bonds_Å": {"C1–N2": 1.36, "N2–H3": 1.02, "N2–H4": 1.02}, "bader_charge_e": -1.05, "bader_charges_e": {"C1": -0.73, "N2": -1.1, "H3": 0.39, "H4": 0.39}, "work_function_eV": {"clean": 4.74, "with_it": 4.21}, "d_band_centre_of_the_bonded_atoms_when_clean_eV": -2.67, "largest_move_of_a_slab_atom_Å": 0.36, "wavenumbers_cm-1": "99 198 340 361 404 448 541 1134 1241 1594 3407 3510", "poses_and_their_eV_above_it_on_the_structures_mesh": [["C to 1 Ni and 2 Si", 0.0], ["C to 1 Ni and 2 Si; N to 1 Si", 0.02], ["C to 1 Ni and 1 Si", 0.06]], "structure_Å": "C1 0.00 0.00 1.20; N2 0.52 -0.30 2.42; H3 0.41 -1.23 2.82; H4 1.27 0.26 2.82; Ni(s) 0.86 -0.49 -0.91; Si(s) -1.09 -1.25 0.18; Si(s) 0.54 1.57 0.18"}, "run_times": ["a search for a fragment's poses with the learned potential PET-MAD (112 atoms): 249 s on 16 vCPUs (Intel Xeon).", "relaxations with a learned potential, and not DFT (112 atoms): 7 s on one shared H100.", "rev-vdW-DF2 relaxation of a slab, 5 runs (108 to 112 atoms): 33 to 295 s each on 16 vCPUs (AMD EPYC, Intel Xeon).", "rev-vdW-DF2 single point on a slab, with a search for lower electronic states, 4 runs (108 to 112 atoms): 26 to 2,071 s each on 16 vCPUs (AMD EPYC, Intel Xeon).", "r²SCAN+rVV10 single point on a slab, with a search for lower electronic states, 2 runs (108 to 112 atoms): 128 to 158 s each on 16 vCPUs (AMD EPYC).", "optB88-vdW single point on a slab, with a search for lower electronic states, 2 runs (108 to 112 atoms): 47 to 185 s each on 16 vCPUs (AMD EPYC, Intel Xeon).", "RPBE single point on a slab, with a search for lower electronic states, 2 runs (108 to 112 atoms): 45 to 115 s each on 16 vCPUs (AMD EPYC, Intel Xeon).", "rev-vdW-DF2 force constants of an adsorbate by finite differences in the DFT code (112 atoms): 544 s on 16 vCPUs (AMD EPYC)."]}